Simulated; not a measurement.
{"formula": "SrZnOS", "space_group": "Pnma", "property": "relaxed structure and formation energy", "method": {"name": "r²SCAN", "program": "dft", "known_error": "On compounds other than oxides and halides in our tests, it missed measured formation enthalpies by 0.06 eV per atom and volumes by 1.6% on average. Its competing phases and elements may have used any of our builds. Put on one zero, their energies agreed within 0.13 meV per atom in nine of ten, but about one magnetic run in fifty ended in another state."}, "notes": ["A learned potential took the relaxation's first steps, and DFT finished it. No distortion of lower symmetry was looked for, except any that an order of spins or orbitals brings, so the crystal may be unstable against one.", "The hull is built from a list of measured and predicted phases of these elements, in the same method. Most of those were relaxed by a learned potential and then loosely by DFT, which in a few left the potential's cell as it was.", "The gap in r²SCAN is typically 20 to 30% too narrow, by our tests."], "values": {"formation_energy_eV_per_atom": -2.045, "energy_above_hull_meV_per_atom": 9, "cohesive_energy_eV_per_atom": 4.31, "band_gap_eV": 3.09, "gap_is_direct": true, "least_direct_gap_eV": 3.09, "density_g_per_cm3": 4.28, "volume_Å3_per_atom": 19.5, "magnetic_order": "none", "dimensions_of_bonding": 3, "is_polar": false, "nearest_neighbours_Å": {"Zn–O": 1.92, "Sr–O": 2.41, "Zn–S": 2.41}, "neighbours": {"Sr": "2 O at 2.41 Å (109° apart) and 4 S (1 at 2.98, 1 at 3.00 and 2 at 3.12 Å) [SrO₂S₄ octahedron, angles 78 to 109°]", "Zn": "2 O at 1.92 and 1.97 Å (117° apart) and 2 S at 2.41 Å [ZnO₂S₂ tetrahedron, angles 104 to 117°]", "O": "2 Zn at 1.92 and 1.97 Å (127° apart) and 2 Sr at 2.41 Å", "S": "2 Zn at 2.41 Å (109° apart) and 4 Sr (1 at 2.98, 1 at 3.00 and 2 at 3.12 Å)"}, "shortest_distances_of_other_pairs_Å": {"Sr–Zn": 3.39, "Zn–Zn": 3.49, "Sr–Sr": 3.92}, "lowest_mixture_of_other_formulas": [{"formula": "ZnO", "space_group": "P6_3mc", "share_of_atoms": 0.5, "formation_energy_eV_per_atom": -1.636, "structure_is_from": "the Materials Project"}, {"formula": "SrS", "space_group": "Fm-3m", "share_of_atoms": 0.5, "formation_energy_eV_per_atom": -2.464, "structure_is_from": "the Materials Project"}], "energy_above_that_mixture_meV_per_atom": 6}, "structure": {"cell": {"a": 5.969, "b": 3.916, "c": 13.347}, "sites": [["Sr", "4c", 0.2527, 0.25, 0.0989], ["Zn", "4c", 0.3234, 0.25, 0.8174], ["O", "4c", 0.1527, 0.25, 0.6954], ["S", "4c", 0.2549, 0.25, 0.4164]], "relaxed_in": "r²SCAN", "before_relaxation": {"source": "a calculated one from the Open Quantum Materials Database", "space_group": "Pnma", "cell": {"a": 5.98, "b": 3.918, "c": 13.484}, "sites": [["Sr", "4c", 0.2488, 0.25, 0.0957], ["Zn", "4c", 0.3327, 0.25, 0.8161], ["O", "4c", 0.1663, 0.25, 0.6925], ["S", "4c", 0.2511, 0.25, 0.415]]}}, "notes_on_the_results": {"notes": ["Through its 2 O and 4 S, Sr shares edges with 6 Sr and 3 Zn, and corners with 2 Sr (Sr–S–Sr 172°) and 6 Zn. Through its 2 O and 2 S, Zn shares edges with 3 Sr, and corners with 6 Sr and 4 Zn (Zn–O/S–Zn 109 to 127°).", "The formation energy is relative to fcc Sr (ferromagnetic in r²SCAN, unlike the real metal; the moments lower that metal by about 8 meV per Sr atom), hcp Zn, O₂ molecules and orthorhombic S₈.", "The crystal lies 9 meV per atom above another structure of this formula, one from OQMD in space group P6_3mc. That structure has a formation energy of −2.054 eV per atom and 19.2 Å³ per atom, and is listed with 8 atoms in its primitive cell. On its own mesh of k-points, that structure's gap is 3.1 eV in r²SCAN.", "No moments survive from a start with parallel spins.", "The band gap is direct, at Γ."]}, "run_times": {"relaxation_and_ground_state": ["The learned potential PET-MAD, first guess at the structure, which DFT may not use (16 atoms): 14 s on 4 vCPUs (Intel Xeon).", "r²SCAN single point, 2 runs (16 atoms): 18 s (30 k-points, spin-polarised) and 23 s (140 k-points) on 4 vCPUs (AMD EPYC).", "r²SCAN relaxation (16 atoms, 30 k-points, 4 steps): 14 s on 4 vCPUs (AMD EPYC).", "r²SCAN single point with band energies (16 atoms, 30 k-points, bands at 56 k-points): 7 s on 16 vCPUs (AMD EPYC).", "r²SCAN single point with band energies (16 atoms, 30 k-points, bands at 4 k-points): 9 s on 4 vCPUs (AMD EPYC).", "Together these used 7.1 vCPU-minutes."]}}